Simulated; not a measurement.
{"material": "amorphous Lu₀.₇Mg₀.₃O₁.₃₅ on 4H-SiC", "family": "amorphous insulators on GaN and silicon carbide", "design": {"channel": "4H-SiC", "host": "Lu", "guest": "Mg", "share": 0.3, "nitrogen": 0}, "what": "one periodic stack of amorphous Lu₀.₇Mg₀.₃O₁.₃₅ and 4H-SiC(0001), with two interfaces", "formula": "Lu30Mg13C120H24O70Si120", "method": "Quenched from the melt with the learned potential PET-MAD, and partly relaxed in r²SCAN with the channel's inner planes held. The barriers use this stack's line-up, HSE06 edges for the channel, and dielectric-dependent PBE0 edges for the vibrating glass. The channel is two mirrored halves, whose backs are capped with hydrogen and face each other across a gap.", "check_against_measurements": {"summary": "Barriers for holes were compared with 18 photoemission values from three groups, mostly of simple oxides on GaN. A change of insulator within one group's values was 0.63 eV off, against 1.03 eV for predicting no change, but among the metal oxides alone it was hardly better than predicting no change. Barriers for electrons failed the same check (1.6 eV off, no better than no change), and oxynitrides, the interface's own dipole and the other properties are unchecked.", "properties": {"barrier for holes": {"bar": "missed, with an error in a change of 0.63 eV, where 0.5 was allowed and predicting no change gives 1.03", "least_change_taken_as_resolved": "0.65 eV"}}, "failed": {"barrier for electrons": "an error in a change of 1.63 eV, against a bar of 0.50 and 1.60 for predicting no change"}}, "known_limit": "Against 12 measured cases on GaN and SiC, ten of this method's conduction edges were within about 0.8 eV, as often high as low. MgO's was about 3 eV too low, and that of an oxide of Al and Ti 1.5 eV too high. So a change in the barrier for electrons between insulators was no better than predicting none.", "caveats": ["By our own rule, a cell is partly crystallised if its cations' strongest Bragg peak is over half a perfect crystal's. Glassy ones have 0.15 to 0.4 of it, and some lie between.", "The hybrid's gaps of these glasses can miss those of real films by about 2 eV either way. Silica's is 9.9 eV against a measured 8.9 (Afanas'ev and Stesmans, 2000), and MgO's barriers on GaN are 2.3 eV for holes and 0.1 for electrons, against a measured 1.2 and 2.8 (Supardan and colleagues, 2019)."], "quench_ps": 13.8, "partly_crystallised": false, "strongest_bragg_peak_of_the_cations": 0.272, "barriers_ev": {"electrons": 0.173, "holes": 2.348}, "r2scan_gap_at_one_k_point_ev": 2.576, "largest_force_left_ev_angstrom": 0.692, "structure_from_learned_potential": {"lattice_angstrom": [[9.228, 5.328, 0.0], [-9.228, 5.328, 0.0], [0.0, 0.0, 44.597]], "sites_fractional": [["Si", 0.0021, 0.5057, 0.6144], ["Si", 0.1662, 0.8429, 0.6142], ["Si", 0.0018, 0.0071, 0.6157], ["Si", 0.1615, 0.3353, 0.6136], ["Si", 0.3347, 0.6713, 0.6145], ["Si", 0.339, 0.1714, 0.6146], ["Si", 0.4951, 0.5026, 0.6134], ["Si", 0.6687, 0.8377, 0.6152], ["Si", 0.4999, 0.0019, 0.6145], ["Si", 0.6681, 0.3404, 0.6144], ["Si", 0.8298, 0.6689, 0.6159], ["Si", 0.8308, 0.1749, 0.6156], ["C", 0.1689, 0.6741, 0.601], ["C", 0.335, 0.0038, 0.6], ["C", 0.169, 0.1701, 0.6012], ["C", 0.3293, 0.503, 0.6001], ["C", 0.5017, 0.8361, 0.6008], ["C", 0.5015, 0.3388, 0.6002], ["C", 0.6651, 0.6696, 0.6008], ["C", 0.8345, 0.0065, 0.6018], ["C", 0.6643, 0.1708, 0.6007], ["C", 0.8347, 0.5056, 0.6008], ["C", 0.9963, 0.8372, 0.6013], ["C", 0.9973, 0.337, 0.5999], ["Si", 0.1672, 0.668, 0.5583], ["Si", 0.3338, 0.0006, 0.5579], ["Si", 0.1669, 0.1668, 0.5583], ["Si", 0.3324, 0.5006, 0.5578], ["Si", 0.5003, 0.8337, 0.5581], ["Si", 0.5003, 0.334, 0.5579], ["Si", 0.6667, 0.6673, 0.5582], ["Si", 0.8337, 0.0012, 0.5586], ["Si", 0.6663, 0.1674, 0.5582], ["Si", 0.8335, 0.501, 0.5582], ["Si", 0.9989, 0.8339, 0.5584], ["Si", 0.9991, 0.3337, 0.5579], ["C", 0.1667, 0.5, 0.544], ["C", 0.3333, 0.8333, 0.544], ["C", 0.1667, 1.0, 0.544], ["C", 0.3333, 0.3333, 0.544], ["C", 0.5, 0.6667, 0.544], ["C", 0.5, 0.1667, 0.544], ["C", 0.6667, 0.5, 0.544], ["C", 0.8333, 0.8333, 0.544], ["C", 0.6667, 1.0, 0.544], ["C", 0.8333, 0.3333, 0.544], ["C", 0.0, 0.6667, 0.544], ["C", 0.0, 0.1667, 0.544], ["Si", 0.1667, 0.5, 0.5016], ["Si", 0.3333, 0.8333, 0.5016], ["Si", 0.1667, 1.0, 0.5016], ["Si", 0.3333, 0.3333, 0.5016], ["Si", 0.5, 0.6667, 0.5016], ["Si", 0.5, 0.1667, 0.5016], ["Si", 0.6667, 0.5, 0.5016], ["Si", 0.8333, 0.8333, 0.5016], ["Si", 0.6667, 1.0, 0.5016], ["Si", 0.8333, 0.3333, 0.5016], ["Si", 0.0, 0.6667, 0.5016], ["Si", 0.0, 0.1667, 0.5016], ["C", 0.1667, 0.6667, 0.4874], ["C", 0.3333, 0.0, 0.4874], ["C", 0.1667, 0.1667, 0.4874], ["C", 0.3333, 0.5, 0.4874], ["C", 0.5, 0.8333, 0.4874], ["C", 0.5, 0.3333, 0.4874], ["C", 0.6667, 0.6667, 0.4874], ["C", 0.8333, 0.0, 0.4874], ["C", 0.6667, 0.1667, 0.4874], ["C", 0.8333, 0.5, 0.4874], ["C", 0.0, 0.8333, 0.4874], ["C", 0.0, 0.3333, 0.4874], ["Si", 0.1667, 0.6667, 0.4451], ["Si", 0.3333, 0.0, 0.4451], ["Si", 0.1667, 0.1667, 0.4451], ["Si", 0.3333, 0.5, 0.4451], ["Si", 0.5, 0.8333, 0.4451], ["Si", 0.5, 0.3333, 0.4451], ["Si", 0.6667, 0.6667, 0.4451], ["Si", 0.8333, 0.0, 0.4451], ["Si", 0.6667, 0.1667, 0.4451], ["Si", 0.8333, 0.5, 0.4451], ["Si", 0.0, 0.8333, 0.4451], ["Si", 0.0, 0.3333, 0.4451], ["C", 1.0, 0.5, 0.4311], ["C", 0.1667, 0.8333, 0.4311], ["C", 0.0, 0.0, 0.4311], ["C", 0.1667, 0.3333, 0.4311], ["C", 0.3333, 0.6667, 0.4311], ["C", 0.3333, 0.1667, 0.4311], ["C", 0.5, 0.5, 0.4311], ["C", 0.6667, 0.8333, 0.4311], ["C", 0.5, 1.0, 0.4311], ["C", 0.6667, 0.3333, 0.4311], ["C", 0.8333, 0.6667, 0.4311], ["C", 0.8333, 0.1667, 0.4311], ["Si", 1.0, 0.5, 0.3887], ["Si", 0.1667, 0.8333, 0.3887], ["Si", 0.0, 0.0, 0.3887], ["Si", 0.1667, 0.3333, 0.3887], ["Si", 0.3333, 0.6667, 0.3887], ["Si", 0.3333, 0.1667, 0.3887], ["Si", 0.5, 0.5, 0.3887], ["Si", 0.6667, 0.8333, 0.3887], ["Si", 0.5, 1.0, 0.3887], ["Si", 0.6667, 0.3333, 0.3887], ["Si", 0.8333, 0.6667, 0.3887], ["Si", 0.8333, 0.1667, 0.3887], ["C", 0.1667, 0.6667, 0.3745], ["C", 0.3333, 0.0, 0.3745], ["C", 0.1667, 0.1667, 0.3745], ["C", 0.3333, 0.5, 0.3745], ["C", 0.5, 0.8333, 0.3745], ["C", 0.5, 0.3333, 0.3745], ["C", 0.6667, 0.6667, 0.3745], ["C", 0.8333, 0.0, 0.3745], ["C", 0.6667, 0.1667, 0.3745], ["C", 0.8333, 0.5, 0.3745], ["C", 0.0, 0.8333, 0.3745], ["C", 0.0, 0.3333, 0.3745], ["H", 0.1667, 0.6667, 0.3505], ["H", 0.3333, 0.0, 0.3505], ["H", 0.1667, 0.1667, 0.3505], ["H", 0.3333, 0.5, 0.3505], ["H", 0.5, 0.8333, 0.3505], ["H", 0.5, 0.3333, 0.3505], ["H", 0.6667, 0.6667, 0.3505], ["H", 0.8333, 0.0, 0.3505], ["H", 0.6667, 0.1667, 0.3505], ["H", 0.8333, 0.5, 0.3505], ["H", 0.0, 0.8333, 0.3505], ["H", 0.0, 0.3333, 0.3505], ["Si", 0.9995, 0.5007, 0.9971], ["Si", 0.1696, 0.8345, 0.999], ["Si", 0.0007, 0.007, 0.0018], ["Si", 0.1669, 0.3377, 0.0008], ["Si", 0.3343, 0.6688, 0.998], ["Si", 0.3309, 0.1678, 0.9991], ["Si", 0.5042, 0.5095, 0.9991], ["Si", 0.6697, 0.8388, 0.9991], ["Si", 0.4944, 0.9953, 0.001], ["Si", 0.6641, 0.3309, 0.9997], ["Si", 0.8362, 0.6715, 0.9992], ["Si", 0.8311, 0.1689, 0.0031], ["C", 0.1659, 0.6664, 0.0128], ["C", 0.3315, 0.0014, 0.0141], ["C", 0.168, 0.1712, 0.0146], ["C", 0.3356, 0.5041, 0.0133], ["C", 0.5, 0.8323, 0.0139], ["C", 0.5, 0.3373, 0.0127], ["C", 0.6705, 0.6718, 0.0136], ["C", 0.8333, 0.0028, 0.0152], ["C", 0.6617, 0.1654, 0.0147], ["C", 0.8329, 0.5007, 0.012], ["C", 0.0028, 0.8372, 0.0134], ["C", 0.9995, 0.3374, 0.0145], ["Si", 0.1664, 0.6663, 0.0557], ["Si", 0.3326, 0.0, 0.0564], ["Si", 0.1672, 0.1675, 0.0567], ["Si", 0.3341, 0.5012, 0.0561], ["Si", 0.4997, 0.8325, 0.0562], ["Si", 0.5, 0.3342, 0.0559], ["Si", 0.6673, 0.6675, 0.0562], ["Si", 0.833, 1.0, 0.0571], ["Si", 0.6653, 0.1664, 0.0569], ["Si", 0.8335, 0.5001, 0.0557], ["Si", 0.0007, 0.8338, 0.0562], ["Si", 0.0003, 0.3349, 0.0566], ["C", 0.1667, 0.5, 0.0705], ["C", 0.3333, 0.8333, 0.0705], ["C", 0.1667, 1.0, 0.0705], ["C", 0.3333, 0.3333, 0.0705], ["C", 0.5, 0.6667, 0.0705], ["C", 0.5, 0.1667, 0.0705], ["C", 0.6667, 0.5, 0.0705], ["C", 0.8333, 0.8333, 0.0705], ["C", 0.6667, 1.0, 0.0705], ["C", 0.8333, 0.3333, 0.0705], ["C", 0.0, 0.6667, 0.0705], ["C", 0.0, 0.1667, 0.0705], ["Si", 0.1667, 0.5, 0.1129], ["Si", 0.3333, 0.8333, 0.1129], ["Si", 0.1667, 1.0, 0.1129], ["Si", 0.3333, 0.3333, 0.1129], ["Si", 0.5, 0.6667, 0.1129], ["Si", 0.5, 0.1667, 0.1129], ["Si", 0.6667, 0.5, 0.1129], ["Si", 0.8333, 0.8333, 0.1129], ["Si", 0.6667, 1.0, 0.1129], ["Si", 0.8333, 0.3333, 0.1129], ["Si", 0.0, 0.6667, 0.1129], ["Si", 0.0, 0.1667, 0.1129], ["C", 0.1667, 0.6667, 0.1271], ["C", 0.3333, 0.0, 0.1271], ["C", 0.1667, 0.1667, 0.1271], ["C", 0.3333, 0.5, 0.1271], ["C", 0.5, 0.8333, 0.1271], ["C", 0.5, 0.3333, 0.1271], ["C", 0.6667, 0.6667, 0.1271], ["C", 0.8333, 0.0, 0.1271], ["C", 0.6667, 0.1667, 0.1271], ["C", 0.8333, 0.5, 0.1271], ["C", 0.0, 0.8333, 0.1271], ["C", 0.0, 0.3333, 0.1271], ["Si", 0.1667, 0.6667, 0.1694], ["Si", 0.3333, 0.0, 0.1694], ["Si", 0.1667, 0.1667, 0.1694], ["Si", 0.3333, 0.5, 0.1694], ["Si", 0.5, 0.8333, 0.1694], ["Si", 0.5, 0.3333, 0.1694], ["Si", 0.6667, 0.6667, 0.1694], ["Si", 0.8333, 0.0, 0.1694], ["Si", 0.6667, 0.1667, 0.1694], ["Si", 0.8333, 0.5, 0.1694], ["Si", 0.0, 0.8333, 0.1694], ["Si", 0.0, 0.3333, 0.1694], ["C", 1.0, 0.5, 0.1834], ["C", 0.1667, 0.8333, 0.1834], ["C", 0.0, 0.0, 0.1834], ["C", 0.1667, 0.3333, 0.1834], ["C", 0.3333, 0.6667, 0.1834], ["C", 0.3333, 0.1667, 0.1834], ["C", 0.5, 0.5, 0.1834], ["C", 0.6667, 0.8333, 0.1834], ["C", 0.5, 1.0, 0.1834], ["C", 0.6667, 0.3333, 0.1834], ["C", 0.8333, 0.6667, 0.1834], ["C", 0.8333, 0.1667, 0.1834], ["Si", 1.0, 0.5, 0.2258], ["Si", 0.1667, 0.8333, 0.2258], ["Si", 0.0, 0.0, 0.2258], ["Si", 0.1667, 0.3333, 0.2258], ["Si", 0.3333, 0.6667, 0.2258], ["Si", 0.3333, 0.1667, 0.2258], ["Si", 0.5, 0.5, 0.2258], ["Si", 0.6667, 0.8333, 0.2258], ["Si", 0.5, 1.0, 0.2258], ["Si", 0.6667, 0.3333, 0.2258], ["Si", 0.8333, 0.6667, 0.2258], ["Si", 0.8333, 0.1667, 0.2258], ["C", 0.1667, 0.6667, 0.24], ["C", 0.3333, 0.0, 0.24], ["C", 0.1667, 0.1667, 0.24], ["C", 0.3333, 0.5, 0.24], ["C", 0.5, 0.8333, 0.24], ["C", 0.5, 0.3333, 0.24], ["C", 0.6667, 0.6667, 0.24], ["C", 0.8333, 0.0, 0.24], ["C", 0.6667, 0.1667, 0.24], ["C", 0.8333, 0.5, 0.24], ["C", 0.0, 0.8333, 0.24], ["C", 0.0, 0.3333, 0.24], ["H", 0.1667, 0.6667, 0.264], ["H", 0.3333, 0.0, 0.264], ["H", 0.1667, 0.1667, 0.264], ["H", 0.3333, 0.5, 0.264], ["H", 0.5, 0.8333, 0.264], ["H", 0.5, 0.3333, 0.264], ["H", 0.6667, 0.6667, 0.264], ["H", 0.8333, 0.0, 0.264], ["H", 0.6667, 0.1667, 0.264], ["H", 0.8333, 0.5, 0.264], ["H", 0.0, 0.8333, 0.264], ["H", 0.0, 0.3333, 0.264], ["O", 0.8273, 0.1908, 0.652], ["O", 0.3203, 0.3161, 0.821], ["O", 0.9959, 0.9973, 0.8017], ["O", 0.1473, 0.3315, 0.65], ["O", 0.1721, 0.6668, 0.9062], ["O", 0.0639, 0.7433, 0.8292], ["Mg", 0.8681, 0.4073, 0.6818], ["Lu", 0.9838, 0.1757, 0.939], ["O", 0.7281, 0.6809, 0.715], ["Lu", 0.6261, 0.5051, 0.6829], ["O", 0.1786, 0.238, 0.7048], ["O", 0.8534, 0.6896, 0.9621], ["Lu", 0.654, 0.435, 0.8697], ["O", 0.4565, 0.484, 0.7145], ["O", 0.9996, 0.499, 0.9595], ["O", 0.1632, 0.0867, 0.8651], ["O", 0.5893, 0.9425, 0.8298], ["Lu", 0.6945, 0.7128, 0.9301], ["O", 0.1527, 0.334, 0.7646], ["Lu", 0.3203, 0.3013, 0.7423], ["Mg", 0.7026, 0.3044, 0.7444], ["O", 0.4312, 0.9333, 0.7708], ["O", 0.4781, 0.4976, 0.65], ["Lu", 0.8772, 0.7373, 0.8119], ["Mg", 0.3997, 0.0579, 0.74], ["Lu", 0.0708, 0.4615, 0.7418], ["O", 0.7005, 0.5124, 0.9147], ["Mg", 0.3486, 0.7734, 0.7335], ["O", 0.672, 0.8392, 0.6524], ["O", 0.4819, 0.9941, 0.901], ["Lu", 0.8871, 0.6373, 0.7329], ["O", 0.0028, 0.0191, 0.9647], ["O", 0.0202, 0.871, 0.7109], ["Mg", 0.1781, 0.5081, 0.9374], ["O", 0.4424, 0.2695, 0.8942], ["O", 0.1208, 0.3325, 0.9074], ["O", 0.5422, 0.8192, 0.7182], ["O", 0.9868, 0.7799, 0.7696], ["O", 0.0073, 0.0161, 0.6535], ["Mg", 0.031, 0.8766, 0.947], ["Mg", 0.6618, 0.0085, 0.8766], ["Lu", 0.5344, 0.1007, 0.8063], ["O", 0.1638, 0.8603, 0.6506], ["O", 0.6535, 0.3106, 0.9622], ["O", 0.5026, 0.9944, 0.6516], ["Mg", 0.329, 0.8276, 0.9358], ["O", 0.6969, 0.8648, 0.7733], ["Lu", 0.9597, 0.3105, 0.8739], ["O", 0.7541, 0.1683, 0.7847], ["O", 0.8719, 0.0113, 0.7158], ["O", 0.8233, 0.1699, 0.9665], ["O", 0.0205, 0.4513, 0.8194], ["O", 0.6733, 0.3511, 0.6516], ["Lu", 0.474, 0.7698, 0.7942], ["Lu", 0.9188, 0.9384, 0.873], ["O", 0.3563, 0.6738, 0.8332], ["Lu", 0.5403, 0.1703, 0.6811], ["Lu", 0.1981, 0.8367, 0.7898], ["O", 0.8791, 0.4702, 0.7627], ["Lu", 0.3067, 0.4684, 0.6811], ["O", 0.598, 0.1199, 0.7231], ["Mg", 0.5643, 0.7175, 0.8573], ["O", 0.3297, 0.1711, 0.9627], ["O", 0.011, 0.5153, 0.6507], ["O", 0.559, 0.2842, 0.7776], ["O", 0.1721, 0.8342, 0.9617], ["Lu", 0.291, 0.3362, 0.8715], ["O", 0.716, 0.4087, 0.7082], ["Mg", 0.5147, 0.8415, 0.6742], ["O", 0.1733, 0.4286, 0.8554], ["Mg", 0.5673, 0.6635, 0.7393], ["O", 0.9114, 0.2947, 0.7134], ["O", 0.4685, 0.5638, 0.78], ["O", 0.3951, 0.1902, 0.7105], ["Mg", 0.1945, 0.1053, 0.8184], ["O", 0.6824, 0.8407, 0.8922], ["Lu", 0.7059, 0.0188, 0.7399], ["O", 0.2357, 0.0666, 0.7626], ["O", 0.809, 0.1586, 0.9072], ["O", 0.5087, 0.5206, 0.8668], ["O", 0.5977, 0.223, 0.8481], ["O", 0.3182, 0.0101, 0.8233], ["Lu", 0.8418, 0.8453, 0.6827], ["O", 0.3059, 0.8971, 0.7069], ["Lu", 0.2039, 0.0358, 0.6851], ["Lu", 0.6458, 0.1301, 0.9378], ["O", 0.7208, 0.516, 0.8211], ["O", 0.7695, 0.8137, 0.8383], ["O", 0.2498, 0.5886, 0.7101], ["O", 0.8134, 0.6652, 0.653], ["O", 0.3415, 0.6748, 0.6524], ["Lu", 0.3806, 0.0762, 0.8709], ["O", 0.4812, 0.9784, 0.9644], ["O", 0.9337, 0.8087, 0.9089], ["O", 0.3284, 0.6689, 0.9611], ["O", 0.8728, 0.1028, 0.8547], ["O", 0.9037, 0.4809, 0.8783], ["Lu", 0.0138, 0.9823, 0.7521], ["O", 0.2411, 0.6623, 0.7723], ["O", 0.6809, 0.8464, 0.9628], ["O", 0.0074, 0.5829, 0.7079], ["O", 0.5184, 0.5273, 0.9618], ["Lu", 0.936, 0.5934, 0.9215], ["Lu", 0.497, 0.3453, 0.9392], ["Lu", 0.8067, 0.0187, 0.811], ["O", 0.1566, 0.343, 0.9644], ["Lu", 0.8177, 0.3878, 0.8054], ["O", 0.3577, 0.1696, 0.6509], ["Lu", 0.9781, 0.188, 0.6836], ["Lu", 0.1714, 0.702, 0.6784], ["Mg", 0.5196, 0.426, 0.8023], ["Lu", 0.2264, 0.4538, 0.8069], ["Lu", 0.1463, 0.6247, 0.8562]]}, "structure_after_r2scan": {"lattice_angstrom": [[9.228, 5.328, 0.0], [-9.228, 5.328, 0.0], [0.0, 0.0, 44.597]], "sites_fractional": [["Si", 0.9989, 0.4984, 0.6134], ["Si", 0.1662, 0.8348, 0.6142], ["Si", 0.9991, 0.9993, 0.6152], ["Si", 0.1598, 0.3286, 0.6136], ["Si", 0.3337, 0.6638, 0.6147], ["Si", 0.3388, 0.1669, 0.6144], ["Si", 0.4965, 0.4978, 0.6133], ["Si", 0.6668, 0.8323, 0.6164], ["Si", 0.4995, 0.9958, 0.6148], ["Si", 0.6664, 0.3332, 0.6135], ["Si", 0.8298, 0.663, 0.6152], ["Si", 0.8306, 0.1699, 0.6155], ["C", 0.1677, 0.6674, 0.6009], ["C", 0.3343, 0.9987, 0.6003], ["C", 0.1674, 0.164, 0.6012], ["C", 0.3292, 0.4964, 0.6003], ["C", 0.5006, 0.8305, 0.601], ["C", 0.5006, 0.3339, 0.5997], ["C", 0.6652, 0.6663, 0.601], ["C", 0.8327, 0.001, 0.6021], ["C", 0.6638, 0.1648, 0.6005], ["C", 0.8327, 0.4999, 0.6001], ["C", 0.9969, 0.8318, 0.6012], ["C", 0.9968, 0.3315, 0.5995], ["Si", 0.1673, 0.667, 0.5583], ["Si", 0.3337, 0.9998, 0.5581], ["Si", 0.1667, 0.1658, 0.5584], ["Si", 0.3323, 0.4994, 0.558], ["Si", 0.5003, 0.8327, 0.5584], ["Si", 0.5001, 0.3333, 0.5578], ["Si", 0.6666, 0.6669, 0.5584], ["Si", 0.8331, 0.0002, 0.5589], ["Si", 0.6662, 0.1662, 0.5582], ["Si", 0.833, 0.5002, 0.558], ["Si", 0.9991, 0.833, 0.5584], ["Si", 0.999, 0.3327, 0.5578], ["C", 0.1667, 0.5, 0.544], ["C", 0.3333, 0.8333, 0.544], ["C", 0.1667, 1.0, 0.544], ["C", 0.3333, 0.3333, 0.544], ["C", 0.5, 0.6667, 0.544], ["C", 0.5, 0.1667, 0.544], ["C", 0.6667, 0.5, 0.544], ["C", 0.8333, 0.8333, 0.544], ["C", 0.6667, 1.0, 0.544], ["C", 0.8333, 0.3333, 0.544], ["C", 0.0, 0.6667, 0.544], ["C", 0.0, 0.1667, 0.544], ["Si", 0.1667, 0.5, 0.5016], ["Si", 0.3333, 0.8333, 0.5016], ["Si", 0.1667, 1.0, 0.5016], ["Si", 0.3333, 0.3333, 0.5016], ["Si", 0.5, 0.6667, 0.5016], ["Si", 0.5, 0.1667, 0.5016], ["Si", 0.6667, 0.5, 0.5016], ["Si", 0.8333, 0.8333, 0.5016], ["Si", 0.6667, 1.0, 0.5016], ["Si", 0.8333, 0.3333, 0.5016], ["Si", 0.0, 0.6667, 0.5016], ["Si", 0.0, 0.1667, 0.5016], ["C", 0.1667, 0.6667, 0.4874], ["C", 0.3333, 0.0, 0.4874], ["C", 0.1667, 0.1667, 0.4874], ["C", 0.3333, 0.5, 0.4874], ["C", 0.5, 0.8333, 0.4874], ["C", 0.5, 0.3333, 0.4874], ["C", 0.6667, 0.6667, 0.4874], ["C", 0.8333, 0.0, 0.4874], ["C", 0.6667, 0.1667, 0.4874], ["C", 0.8333, 0.5, 0.4874], ["C", 0.0, 0.8333, 0.4874], ["C", 0.0, 0.3333, 0.4874], ["Si", 0.1667, 0.6667, 0.4451], ["Si", 0.3333, 0.0, 0.4451], ["Si", 0.1667, 0.1667, 0.4451], ["Si", 0.3333, 0.5, 0.4451], ["Si", 0.5, 0.8333, 0.4451], ["Si", 0.5, 0.3333, 0.4451], ["Si", 0.6667, 0.6667, 0.4451], ["Si", 0.8333, 0.0, 0.4451], ["Si", 0.6667, 0.1667, 0.4451], ["Si", 0.8333, 0.5, 0.4451], ["Si", 0.0, 0.8333, 0.4451], ["Si", 0.0, 0.3333, 0.4451], ["C", 1.0, 0.5, 0.4311], ["C", 0.1667, 0.8333, 0.4311], ["C", 0.0, 0.0, 0.4311], ["C", 0.1667, 0.3333, 0.4311], ["C", 0.3333, 0.6667, 0.4311], ["C", 0.3333, 0.1667, 0.4311], ["C", 0.5, 0.5, 0.4311], ["C", 0.6667, 0.8333, 0.4311], ["C", 0.5, 1.0, 0.4311], ["C", 0.6667, 0.3333, 0.4311], ["C", 0.8333, 0.6667, 0.4311], ["C", 0.8333, 0.1667, 0.4311], ["Si", 1.0, 0.5, 0.3887], ["Si", 0.1667, 0.8333, 0.3887], ["Si", 0.0, 0.0, 0.3887], ["Si", 0.1667, 0.3333, 0.3887], ["Si", 0.3333, 0.6667, 0.3887], ["Si", 0.3333, 0.1667, 0.3887], ["Si", 0.5, 0.5, 0.3887], ["Si", 0.6667, 0.8333, 0.3887], ["Si", 0.5, 1.0, 0.3887], ["Si", 0.6667, 0.3333, 0.3887], ["Si", 0.8333, 0.6667, 0.3887], ["Si", 0.8333, 0.1667, 0.3887], ["C", 0.1667, 0.6667, 0.3745], ["C", 0.3333, 0.0, 0.3745], ["C", 0.1667, 0.1667, 0.3745], ["C", 0.3333, 0.5, 0.3745], ["C", 0.5, 0.8333, 0.3745], ["C", 0.5, 0.3333, 0.3745], ["C", 0.6667, 0.6667, 0.3745], ["C", 0.8333, 0.0, 0.3745], ["C", 0.6667, 0.1667, 0.3745], ["C", 0.8333, 0.5, 0.3745], ["C", 0.0, 0.8333, 0.3745], ["C", 0.0, 0.3333, 0.3745], ["H", 0.1667, 0.6667, 0.3505], ["H", 0.3333, 0.0, 0.3505], ["H", 0.1667, 0.1667, 0.3505], ["H", 0.3333, 0.5, 0.3505], ["H", 0.5, 0.8333, 0.3505], ["H", 0.5, 0.3333, 0.3505], ["H", 0.6667, 0.6667, 0.3505], ["H", 0.8333, 0.0, 0.3505], ["H", 0.6667, 0.1667, 0.3505], ["H", 0.8333, 0.5, 0.3505], ["H", 0.0, 0.8333, 0.3505], ["H", 0.0, 0.3333, 0.3505], ["Si", 0.9997, 0.5017, 0.9984], ["Si", 0.1741, 0.8354, 0.0], ["Si", 0.0009, 0.0065, 0.002], ["Si", 0.1683, 0.3396, 0.9997], ["Si", 0.3387, 0.6722, 0.9994], ["Si", 0.333, 0.1685, 0.9989], ["Si", 0.5052, 0.5078, 0.999], ["Si", 0.6706, 0.8389, 0.9999], ["Si", 0.4983, 0.9981, 0.0011], ["Si", 0.6657, 0.3315, 0.9995], ["Si", 0.8385, 0.6706, 0.0], ["Si", 0.8322, 0.1689, 0.0027], ["C", 0.1679, 0.6666, 0.0136], ["C", 0.3348, 0.0034, 0.0143], ["C", 0.1691, 0.1726, 0.0138], ["C", 0.3369, 0.5039, 0.0131], ["C", 0.5026, 0.835, 0.0147], ["C", 0.5014, 0.337, 0.0128], ["C", 0.6712, 0.6707, 0.0137], ["C", 0.8346, 0.0034, 0.0154], ["C", 0.6646, 0.1673, 0.0147], ["C", 0.8332, 0.5002, 0.0128], ["C", 0.0051, 0.8379, 0.0137], ["C", 0.0012, 0.3374, 0.0142], ["Si", 0.1667, 0.6663, 0.0561], ["Si", 0.3333, 0.0006, 0.0564], ["Si", 0.1674, 0.1681, 0.0563], ["Si", 0.334, 0.5006, 0.056], ["Si", 0.5003, 0.8332, 0.0565], ["Si", 0.5002, 0.334, 0.0558], ["Si", 0.6672, 0.6671, 0.0562], ["Si", 0.8332, 0.0002, 0.0571], ["Si", 0.6657, 0.1667, 0.0568], ["Si", 0.8331, 0.4996, 0.0559], ["Si", 0.0011, 0.8341, 0.0563], ["Si", 0.0006, 0.3345, 0.0564], ["C", 0.1667, 0.5, 0.0705], ["C", 0.3333, 0.8333, 0.0705], ["C", 0.1667, 1.0, 0.0705], ["C", 0.3333, 0.3333, 0.0705], ["C", 0.5, 0.6667, 0.0705], ["C", 0.5, 0.1667, 0.0705], ["C", 0.6667, 0.5, 0.0705], ["C", 0.8333, 0.8333, 0.0705], ["C", 0.6667, 1.0, 0.0705], ["C", 0.8333, 0.3333, 0.0705], ["C", 0.0, 0.6667, 0.0705], ["C", 0.0, 0.1667, 0.0705], ["Si", 0.1667, 0.5, 0.1129], ["Si", 0.3333, 0.8333, 0.1129], ["Si", 0.1667, 1.0, 0.1129], ["Si", 0.3333, 0.3333, 0.1129], ["Si", 0.5, 0.6667, 0.1129], ["Si", 0.5, 0.1667, 0.1129], ["Si", 0.6667, 0.5, 0.1129], ["Si", 0.8333, 0.8333, 0.1129], ["Si", 0.6667, 1.0, 0.1129], ["Si", 0.8333, 0.3333, 0.1129], ["Si", 0.0, 0.6667, 0.1129], ["Si", 0.0, 0.1667, 0.1129], ["C", 0.1667, 0.6667, 0.1271], ["C", 0.3333, 0.0, 0.1271], ["C", 0.1667, 0.1667, 0.1271], ["C", 0.3333, 0.5, 0.1271], ["C", 0.5, 0.8333, 0.1271], ["C", 0.5, 0.3333, 0.1271], ["C", 0.6667, 0.6667, 0.1271], ["C", 0.8333, 0.0, 0.1271], ["C", 0.6667, 0.1667, 0.1271], ["C", 0.8333, 0.5, 0.1271], ["C", 0.0, 0.8333, 0.1271], ["C", 0.0, 0.3333, 0.1271], ["Si", 0.1667, 0.6667, 0.1694], ["Si", 0.3333, 0.0, 0.1694], ["Si", 0.1667, 0.1667, 0.1694], ["Si", 0.3333, 0.5, 0.1694], ["Si", 0.5, 0.8333, 0.1694], ["Si", 0.5, 0.3333, 0.1694], ["Si", 0.6667, 0.6667, 0.1694], ["Si", 0.8333, 0.0, 0.1694], ["Si", 0.6667, 0.1667, 0.1694], ["Si", 0.8333, 0.5, 0.1694], ["Si", 0.0, 0.8333, 0.1694], ["Si", 0.0, 0.3333, 0.1694], ["C", 1.0, 0.5, 0.1834], ["C", 0.1667, 0.8333, 0.1834], ["C", 0.0, 0.0, 0.1834], ["C", 0.1667, 0.3333, 0.1834], ["C", 0.3333, 0.6667, 0.1834], ["C", 0.3333, 0.1667, 0.1834], ["C", 0.5, 0.5, 0.1834], ["C", 0.6667, 0.8333, 0.1834], ["C", 0.5, 1.0, 0.1834], ["C", 0.6667, 0.3333, 0.1834], ["C", 0.8333, 0.6667, 0.1834], ["C", 0.8333, 0.1667, 0.1834], ["Si", 1.0, 0.5, 0.2258], ["Si", 0.1667, 0.8333, 0.2258], ["Si", 0.0, 0.0, 0.2258], ["Si", 0.1667, 0.3333, 0.2258], ["Si", 0.3333, 0.6667, 0.2258], ["Si", 0.3333, 0.1667, 0.2258], ["Si", 0.5, 0.5, 0.2258], ["Si", 0.6667, 0.8333, 0.2258], ["Si", 0.5, 1.0, 0.2258], ["Si", 0.6667, 0.3333, 0.2258], ["Si", 0.8333, 0.6667, 0.2258], ["Si", 0.8333, 0.1667, 0.2258], ["C", 0.1667, 0.6667, 0.24], ["C", 0.3333, 0.0, 0.24], ["C", 0.1667, 0.1667, 0.24], ["C", 0.3333, 0.5, 0.24], ["C", 0.5, 0.8333, 0.24], ["C", 0.5, 0.3333, 0.24], ["C", 0.6667, 0.6667, 0.24], ["C", 0.8333, 0.0, 0.24], ["C", 0.6667, 0.1667, 0.24], ["C", 0.8333, 0.5, 0.24], ["C", 0.0, 0.8333, 0.24], ["C", 0.0, 0.3333, 0.24], ["H", 0.1667, 0.6667, 0.264], ["H", 0.3333, 0.0, 0.264], ["H", 0.1667, 0.1667, 0.264], ["H", 0.3333, 0.5, 0.264], ["H", 0.5, 0.8333, 0.264], ["H", 0.5, 0.3333, 0.264], ["H", 0.6667, 0.6667, 0.264], ["H", 0.8333, 0.0, 0.264], ["H", 0.6667, 0.1667, 0.264], ["H", 0.8333, 0.5, 0.264], ["H", 0.0, 0.8333, 0.264], ["H", 0.0, 0.3333, 0.264], ["O", 0.8297, 0.1851, 0.6522], ["O", 0.3081, 0.2931, 0.8184], ["O", 0.9977, 0.9797, 0.8013], ["O", 0.1419, 0.3158, 0.6501], ["O", 0.1785, 0.6652, 0.9101], ["O", 0.0457, 0.679, 0.8295], ["Mg", 0.8594, 0.3711, 0.6796], ["Lu", 0.9892, 0.1709, 0.9388], ["O", 0.7401, 0.6536, 0.716], ["Lu", 0.6393, 0.4899, 0.681], ["O", 0.1771, 0.2128, 0.7039], ["O", 0.8595, 0.685, 0.9631], ["Lu", 0.672, 0.4259, 0.8671], ["O", 0.4663, 0.4492, 0.7143], ["O", 0.9991, 0.5023, 0.961], ["O", 0.1985, 0.0701, 0.8609], ["O", 0.6127, 0.8698, 0.8358], ["Lu", 0.7017, 0.7086, 0.9334], ["O", 0.1555, 0.2955, 0.7634], ["Lu", 0.3355, 0.2696, 0.7434], ["Mg", 0.7001, 0.278, 0.7432], ["O", 0.4241, 0.8829, 0.7708], ["O", 0.4879, 0.4916, 0.65], ["Lu", 0.8903, 0.721, 0.812], ["Mg", 0.3717, 0.9858, 0.7359], ["Lu", 0.0612, 0.4131, 0.7393], ["O", 0.7031, 0.5134, 0.9124], ["Mg", 0.3449, 0.7098, 0.7339], ["O", 0.6689, 0.8321, 0.6539], ["O", 0.4923, 0.9851, 0.9007], ["Lu", 0.9047, 0.6199, 0.7338], ["O", 0.0006, 0.014, 0.9648], ["O", 0.0315, 0.8485, 0.7105], ["Mg", 0.1805, 0.5298, 0.9424], ["O", 0.4634, 0.2652, 0.8912], ["O", 0.1093, 0.2276, 0.899], ["O", 0.5486, 0.7817, 0.7192], ["O", 0.0103, 0.7616, 0.7703], ["O", 0.9983, 0.9985, 0.6534], ["Mg", 0.0404, 0.8752, 0.9492], ["Mg", 0.6729, 0.9769, 0.8793], ["Lu", 0.5079, 0.0927, 0.7964], ["O", 0.1654, 0.8426, 0.6509], ["O", 0.6561, 0.3142, 0.9617], ["O", 0.5035, 0.9867, 0.6516], ["Mg", 0.342, 0.8353, 0.937], ["O", 0.715, 0.8577, 0.7757], ["Lu", 0.9703, 0.284, 0.8711], ["O", 0.7284, 0.1378, 0.785], ["O", 0.8789, 0.9873, 0.7168], ["O", 0.8248, 0.1689, 0.9662], ["O", 0.9875, 0.3325, 0.8211], ["O", 0.669, 0.3367, 0.6504], ["Lu", 0.4979, 0.7548, 0.7973], ["Lu", 0.9784, 0.9567, 0.8758], ["O", 0.2999, 0.666, 0.8233], ["Lu", 0.5373, 0.1553, 0.682], ["Lu", 0.2025, 0.7647, 0.7941], ["O", 0.8792, 0.4379, 0.7627], ["Lu", 0.311, 0.432, 0.6811], ["O", 0.5822, 0.0844, 0.7249], ["Mg", 0.6286, 0.7128, 0.8594], ["O", 0.3335, 0.1737, 0.9623], ["O", 0.9993, 0.4984, 0.6495], ["O", 0.5484, 0.2853, 0.7744], ["O", 0.1827, 0.8362, 0.9631], ["Lu", 0.3024, 0.3159, 0.8667], ["O", 0.7002, 0.3646, 0.7058], ["Mg", 0.4979, 0.8255, 0.6765], ["O", 0.1978, 0.4429, 0.8612], ["Mg", 0.5729, 0.628, 0.7393], ["O", 0.883, 0.245, 0.7142], ["O", 0.4744, 0.5523, 0.7807], ["O", 0.3685, 0.1318, 0.7106], ["Mg", 0.2048, 0.0767, 0.8135], ["O", 0.6731, 0.8123, 0.8972], ["Lu", 0.7041, 0.9906, 0.7394], ["O", 0.2543, 0.0483, 0.7663], ["O", 0.8154, 0.1545, 0.9069], ["O", 0.5235, 0.5017, 0.8547], ["O", 0.602, 0.2117, 0.8404], ["O", 0.3213, 0.9685, 0.8231], ["Lu", 0.834, 0.8237, 0.6838], ["O", 0.3222, 0.8372, 0.7054], ["Lu", 0.1899, 0.0195, 0.6812], ["Lu", 0.6537, 0.1336, 0.9368], ["O", 0.7315, 0.4999, 0.8191], ["O", 0.8299, 0.789, 0.8489], ["O", 0.2366, 0.5371, 0.7081], ["O", 0.8166, 0.657, 0.6524], ["O", 0.3383, 0.6594, 0.652], ["Lu", 0.4071, 0.0675, 0.8669], ["O", 0.4906, 0.9869, 0.9645], ["O", 0.9584, 0.8075, 0.9109], ["O", 0.3406, 0.6788, 0.9629], ["O", 0.8735, 0.0683, 0.8569], ["O", 0.9138, 0.4628, 0.8796], ["Lu", 0.0301, 0.9636, 0.7528], ["O", 0.2097, 0.5948, 0.7682], ["O", 0.6816, 0.8458, 0.9639], ["O", 0.9978, 0.5402, 0.707], ["O", 0.52, 0.5208, 0.9615], ["Lu", 0.9351, 0.5895, 0.9218], ["Lu", 0.499, 0.3419, 0.9373], ["Lu", 0.8231, 0.0217, 0.8112], ["O", 0.1589, 0.3501, 0.9624], ["Lu", 0.8188, 0.3605, 0.806], ["O", 0.357, 0.1668, 0.6509], ["Lu", 0.9744, 0.1641, 0.6832], ["Lu", 0.1635, 0.6698, 0.6775], ["Mg", 0.5221, 0.4247, 0.806], ["Lu", 0.2135, 0.43, 0.8038], ["Lu", 0.1555, 0.6174, 0.8619]]}, "definitions": "The barrier for holes is the channel's valence edge less the insulator's, and that for electrons is the insulator's conduction edge less the channel's. By our own rule, the glass's valence edge passes over one filled level for every 20 anions, which in oxides usually puts it 0.2 to 0.7 eV under the highest, and with nitrogen can put it further. Its conduction edge passes over up to as many empty levels that are spread over fewer than ten atoms.", "run_times": ["r²SCAN and HSE06 on the channel's crystal (8 atoms): 8 s on 16 vCPUs (Intel Xeon).", "melt, quench and vibrations of the glass with PET-MAD, 6 runs (108 atoms): 1,909 to 2,036 s each on 4 vCPUs (AMD EPYC).", "r²SCAN relaxation of the glass in the DFT code, 6 runs (108 atoms): 130 to 658 s each on 16 vCPUs (AMD EPYC, Intel Xeon).", "levels of the glass in the DFT code, once with HSE06 and twice with dielectric-dependent PBE0, 6 runs (108 atoms): 650 to 868 s each on 16 vCPUs (AMD EPYC, Intel Xeon).", "melt and quench of the insulator on the channel with PET-MAD, 10 runs (281 atoms): 825 to 1,439 s each on 16 vCPUs (AMD EPYC, Intel Xeon).", "r²SCAN relaxation of the stack in the DFT code, 10 runs (377 atoms): 277 to 1,169 s each on 16 vCPUs (Intel Xeon)."]}